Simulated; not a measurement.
{"formula": "SrCuO2", "space_group": "P4/mmm", "property": "surface energy and work function", "of": {"face": "(1 0 1)", "termination": "half a plane of O, with SrCuO at 1.29 Å beneath it as cut"}, "method": {"name": "r²SCAN on a slab", "program": "dft", "known_error": "In our r²SCAN tests on four faces of Fe and Ni, work functions were 0.25 to 1.0 eV too low, and Fe's mean surface energy matched measurement; other magnets' are untested."}, "notes": ["Those differ slightly, which adds to the error of any difference between the runs, and can by itself fail a check.", "The slab was started in the crystal's magnetic order, and no other was tried at the face.", "The surface stress is rough: in our test on one face of a metal, it went from 0.8 to 1.9 N/m with the mesh and the thickness.", "The moments are sizes, for each element's outermost atoms, however deep those lie. Each is within a sphere whose radius is about 0.4 of its atom's shortest bond, so a change in that bond at the face changes the value by that alone.", "The cut leaves half of one plane on each side, and a face that ends in a whole plane can have very different values.", "The cut breaks 19.6 Sr–O (2.61 Å) and 4.9 Cu–O (1.95 Å) bonds per nm², for the two new faces together.", "The slab is bare and stoichiometric. A learned potential (PET-OMat) chose its cut and starting positions, from which r²SCAN relaxed it. A reconstruction may have been missed, and no other thickness was tried.", "The remaining notes are on the crystal's structure and ground state.", "Without a U, r²SCAN can turn an insulating oxide or halide with moments into a metal.", "r²SCAN can give a metal moments that are too large, or that the real one lacks, and can choose the wrong order."], "values": {"surface_energy_J_per_m2": 1.1, "work_function_eV": 4.58, "tensile_surface_stress_averaged_over_directions_N_per_m": 0.3, "outer_atoms_move_out_from_slab_middle_A": {"O": -0.34}, "moment_within_spheres_of_topmost_atoms_μB": {"Cu": 0.39}, "their_moment_within_spheres_in_the_crystal_μB": {"Cu": 0.46}}, "structure": {"cell": {"a": 3.909, "c": 3.445}, "sites": [["Sr", "1a", 0, 0, 0], ["Cu", "1d", 0.5, 0.5, 0.5], ["O", "2e", 0, 0.5, 0.5]], "relaxed_in": "r²SCAN", "starting_structure": "a calculated one from the Open Quantum Materials Database", "slab": {"atoms": 64, "thickness_A": 10.3, "surface_cell": {"a": 7.82, "b": 11.13, "gamma": 69.4}}}, "ground_state": {"method": "r²SCAN", "program": "dft", "energy_above_hull_meV_per_atom": 9, "magnetic_order": "antiferromagnetic"}, "notes_on_the_results": {"notes": ["The remaining notes are on the crystal's structure and ground state.", "The crystal lies 9 meV per atom above another structure of this formula, one from the Materials Project in space group Cmcm."]}, "run_times": {"this_property": ["The learned potential PET-OMat, first guess at the structure, which DFT may not use (16 atoms): 17 s on 4 vCPUs (AMD EPYC).", "The learned potential PET-OMat, screening and relaxations of candidate slabs, 4 runs: from 39 s (at most 96 atoms, 1 face) to 4.4 min (at most 96 atoms, 8 faces) on 16 vCPUs (AMD EPYC), summing to 8.0 min.", "r²SCAN relaxation in a fixed cell (48 atoms, 25 k-points, spin-polarised, cell with vacuum, 5 steps): 14 min on 16 vCPUs (Intel Xeon).", "r²SCAN relaxation in a fixed cell, 4 runs (spin-polarised, cell with vacuum): from 43 s (32 atoms, 49 k-points, 5 steps) to 3.1 min (64 atoms, 25 k-points, 6 steps) on 16 vCPUs (AMD EPYC), summing to 5.7 min.", "r²SCAN single point (48 atoms, 49 k-points, spin-polarised, cell with vacuum): 4.2 min on 16 vCPUs (AMD EPYC).", "r²SCAN single point, 6 runs (spin-polarised): from 27 s (16 atoms, 10×10×10 k-mesh) to 4.4 min (16 atoms, 1,274 k-points) on 16 vCPUs (AMD EPYC), summing to 11 min.", "Together these used 12 vCPU-hours.", "These runs were for 4 cuts of its faces together."]}}